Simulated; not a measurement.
{"formula": "TmFeO3", "space_group": "Pnma", "property": "relaxed structure and ground state", "method": {"name": "RPBE", "program": "our DFT code", "in_general": "The crystal is relaxed with density functional theory in our DFT code, a plane-wave PAW code, using RPBE, a GGA functional, with spin. DFT starts from a learned potential's guess (PET-MAD or PET-OMat) where that lies near the starting structure, and from the starting structure too where the guess goes far. A few collinear magnetic orders are tried wherever a moment survives, and the relaxation keeps the starting symmetry unless such an order lowers it. All this is at 0 K, for perfectly ordered crystals, without zero-point energy, spin–orbit coupling, a Hubbard U or long-range dispersion forces.", "caveats": ["Holding 4f in the core can leave false steps in formation energy against La and Lu, which keep it in the valence. We haven't measured them in RPBE. A frozen 4f shell overstates the lanthanides' contraction. In our r²SCAN tests against measured cells, insulators' volumes were typically 2% too large with Pr or Nd and 1 to 2% too small with Dy to Tm, against 0.5% too large with Y, La or Lu.", "Our PAW files hold the 4f electrons of Tm in the core, as those of a trivalent ion, so its 4f moments and levels are left out unless a method treats that shell by name."]}, "notes": ["Tm is calculated as trivalent, with its 4f electrons held in the core, so their moment and levels are left out. Its PAW file is pslibrary's, regenerated by Quantum ESPRESSO 7.5's atomic code with an added f projector that was set by agreement with VASP.", "Holding 4f in the core can leave false steps in formation energy against La and Lu, which keep it in the valence. We haven't measured them in RPBE. A frozen 4f shell overstates the lanthanides' contraction. In our r²SCAN tests against measured cells, insulators' volumes were typically 2% too large with Pr or Nd and 1 to 2% too small with Dy to Tm, against 0.5% too large with Y, La or Lu."], "structure": {"cell": {"a": 5.643, "b": 7.722, "c": 5.272}, "sites": [["Tm", "4c", 0.0735, 0.25, 0.4769], ["Fe", "4a", 0, 0, 0], ["O", "4c", 0.4524, 0.25, 0.6244], ["O", "8d", 0.1925, 0.5636, 0.6927]], "relaxed_in": "RPBE", "starting_structure": "a measured one from the Crystallography Open Database", "before_relaxation": {"space_group": "Pnma", "cell": {"a": 5.576, "b": 7.584, "c": 5.251}, "sites": [["Tm", "4c", 0.0691, 0.25, 0.481], ["Fe", "4a", 0, 0, 0], ["O", "4c", 0.4559, 0.25, 0.6148], ["O", "8d", 0.1943, 0.5587, 0.6907]]}}, "values": {"volume_Å3_per_atom": 11.49, "density_g_per_cm3": 7.89, "formation_energy_eV_per_atom": -2.289, "band_gap_eV": 0.73, "least_direct_gap_eV": 0.73, "magnetic_order_without_4f_moments": "antiferromagnetic", "net_spin_moment_without_4f_moments_μB_per_formula_unit": 0.0, "largest_atomic_spin_moment_without_4f_moments_μB": 3.6}, "measured": ["Measured at an unlisted temperature: a = 5.576 Å, b = 7.584 Å and c = 5.251 Å (Marezio et al., Acta Crystallographica B 26, 2008, 1970; COD 2107088). The relaxed volume is 3.5% larger. In the measured cell, the relaxed fractional coordinates put every atom within 0.06 Å of its measured place."], "notes_on_the_results": {"notes": ["Relaxed TmFeO₃: space group Pnma, 20 atoms in the primitive cell, 11.49 Å³ per atom, 7.89 g/cm³", "Neighbours: Tm has 8 O (6 at 2.21 to 2.46 and 2 at 2.76 Å) [1 more O at 3.24 Å]. Fe has 6 O (2 at 2.01, 2 at 2.06 and 2 at 2.07 Å) [FeO₆ octahedron]. O1 has 2 Fe at 2.06 Å and 2 Tm at 2.21 and 2.28 Å. O2 has 2 Fe at 2.01 and 2.07 Å and 3 Tm (1 at 2.26, 1 at 2.46 and 1 at 2.76 Å). The shortest Tm–Fe distance is 3.09 Å, Tm–Tm 3.70 Å and Fe–Fe 3.86 Å.", "Formation energy: −2.289 eV per atom, from hcp Tm (space group P6_3/mmc), ferromagnetic bcc Fe (space group Im-3m) and O₂ molecules.", "Magnetism: antiferromagnetic, with no net moment. Spins are opposed in all of the Fe–Fe pairs at 3.86 Å and in none at 5.27 Å. The spins form alternating (110) layers, 2.3 Å apart. The pairs that O bridges at over 140° are Fe–O–Fe at 3.86 Å (142°), all opposed. The moments within atomic spheres, whose radii are about 0.4 of each atom's shortest bond and so grow with it, are Fe ±3.60 μB. Tm's 4f moment is left out, since its 4f electrons are held in the core.", "This is the lowest state found from 30 collinear starts. On one structure close to the final one, rougher runs with fewer k-points give the states these energies in meV per Fe, by the share of Fe–Fe pairs that are opposed: this order (all at 3.86 Å and none at 5.27 Å), −290; 2/3 at 3.86 Å and none at 5.27 Å, −208; 2/3 at 3.86 Å and all at 5.27 Å, −187; 1/3 at 3.86 Å and all at 5.27 Å, −103; parallel, 0. With each relaxed and with the full k-points, this state lies 258 meV per Fe below parallel spins. The list leaves out further states, from −87 up. In the list, the states at −103 and 0 are metals.", "Band gap (RPBE): 0.73 eV, direct, at the zone-boundary point k = (0, 0.5, 0.5). Here k is in the reciprocal axes of the conventional cell."]}, "run_times": {"this_calculation": ["Our DFT code, RPBE single point, 21 runs (20 atoms): from 11 s (90 k-points, light settings) to 49 s (90 k-points, spin-polarised, light settings) on 4 vCPUs, summing to 11 min.", "Our DFT code, RPBE single point, 19 runs (spin-polarised): from 10 s to 49 s (both of those: 40 atoms, 48 k-points, light settings) on 16 vCPUs, summing to 6.8 min.", "Our DFT code, RPBE relaxation, 4 runs (20 atoms, spin-polarised): from 71 s (90 k-points, 9 steps) to 4.2 min (200 k-points, 16 steps) on 16 vCPUs, summing to 10 min.", "Our DFT code, RPBE single point with band energies, 2 runs (20 atoms, 180 k-points, spin-polarised): 19 s (bands at 23 k-points) and 41 s (bands at 165 k-points) on 16 vCPUs (AMD EPYC).", "Together these used 5.6 vCPU-hours."]}}